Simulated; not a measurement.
{"series": "Ions by the loss of I from BH₃₋ₙIₙ, in the gas", "what_changes": "the number of H ligands that I replaces, n", "about": "These values are gathered from the members' own records, and the series may have further members that aren't given here. A pair of members is compared in the methods that have both. The methods disagree on it if two put it in opposite orders, each by more than any stated margin, and it's otherwise too close to tell if one is within that margin. Signs are counted likewise. A percentage is null where the mean size is within the margin. Agreement between methods doesn't show that they're right.", "quantities": [{"quantity": "the threshold at 0 K of dissociative attachment, with the electron on what is lost, in eV", "methods_and_checks": ["A threshold is the least energy that an electron has to bring for the parts at rest, with no barrier or resonance calculated, and a negative one means that the step gives out energy. Single points in PySCF, in a triple-zeta basis with diffuse functions (quadruple zeta for CCSD(T)), on ωB97X-D3(BJ) structures, with a shared spin–orbit shift and, unless the value is vertical, zero-point energy. A member may never have been made. Each ion has the lowest form that any start reached. Other isomers weren't searched for, and may lie lower. Thresholds of attachment aren't checked against measurements."], "members": [{"member": "e⁻ + BH2I → BH2 + I⁻", "ωB97M-V": 0.75, "PBE0-D3(BJ)": 0.75, "r²SCAN-D4": 0.63, "B2GP-PLYP-D3(BJ)": 0.71, "CCSD(T)": 0.71}, {"member": "e⁻ + BHI2 → BHI + I⁻", "ωB97M-V": 0.59, "PBE0-D3(BJ)": 0.57, "r²SCAN-D4": 0.42, "B2GP-PLYP-D3(BJ)": 0.58, "CCSD(T)": 0.52}], "agreement": {"margin": 0.05, "all methods": {"on_each_member's_sign": {"agree": 2, "disagree": 0}, "on_each_pair's_order": {"agree": 1, "disagree": 0}}, "PBE0-D3(BJ) against ωB97M-V": {"on_each_member's_sign": {"agree": 2, "disagree": 0}, "on_each_pair's_order": {"agree": 1, "disagree": 0}, "mean_difference": -0.01, "mean_absolute_difference_as_percent_of_the_mean_size": 1.5, "mean_absolute_difference_in_changes_between_members_as_percent_of_their_mean_size": 12.5}, "r²SCAN-D4 against ωB97M-V": {"on_each_member's_sign": {"agree": 2, "disagree": 0}, "on_each_pair's_order": {"agree": 1, "disagree": 0}, "mean_difference": -0.145, "mean_absolute_difference_as_percent_of_the_mean_size": 21.6, "mean_absolute_difference_in_changes_between_members_as_percent_of_their_mean_size": 31.2}, "B2GP-PLYP-D3(BJ) against ωB97M-V": {"on_each_member's_sign": {"agree": 2, "disagree": 0}, "on_each_pair's_order": {"agree": 1, "disagree": 0}, "mean_difference": -0.025, "mean_absolute_difference_as_percent_of_the_mean_size": 3.7, "mean_absolute_difference_in_changes_between_members_as_percent_of_their_mean_size": 18.8}, "CCSD(T) against ωB97M-V": {"on_each_member's_sign": {"agree": 2, "disagree": 0}, "on_each_pair's_order": {"agree": 1, "disagree": 0}, "mean_difference": -0.055, "mean_absolute_difference_as_percent_of_the_mean_size": 8.2, "mean_absolute_difference_in_changes_between_members_as_percent_of_their_mean_size": 18.7}}}, {"quantity": "the threshold at 0 K of dissociative ionisation, in eV", "methods_and_checks": ["A threshold is the least energy that an electron has to bring for the parts at rest, with no barrier or resonance calculated, and a negative one means that the step gives out energy. Single points in PySCF, in a triple-zeta basis with diffuse functions (quadruple zeta for CCSD(T)), on ωB97X-D3(BJ) structures, with a shared spin–orbit shift and, unless the value is vertical, zero-point energy. A member may never have been made. Each ion has the lowest form that any start reached. Other isomers weren't searched for, and may lie lower. The check that follows covers only the members that are marked as within it. On 16 measured thresholds of dissociative ionisation (of halomethanes, three hydrides and three carbonyls), ωB97M-V is off by a mean of 0.25 eV (2.1%), which passes the limit of 3% that was set beforehand, as do its trends."], "members": [{"member": "e⁻ + BH2I → BH2⁺ + I + 2 e⁻", "ωB97M-V": 11.83, "PBE0-D3(BJ)": 12.15, "r²SCAN-D4": 12.18, "B2GP-PLYP-D3(BJ)": 11.83, "CCSD(T)": 11.87}, {"member": "e⁻ + BHI2 → BHI⁺ + I + 2 e⁻", "ωB97M-V": 10.73, "PBE0-D3(BJ)": 10.97, "r²SCAN-D4": 10.91, "B2GP-PLYP-D3(BJ)": 10.73, "CCSD(T)": 10.71}], "agreement": {"margin": 0.05, "all methods": {"on_each_member's_sign": {"agree": 2, "disagree": 0}, "on_each_pair's_order": {"agree": 1, "disagree": 0}}, "PBE0-D3(BJ) against ωB97M-V": {"on_each_member's_sign": {"agree": 2, "disagree": 0}, "on_each_pair's_order": {"agree": 1, "disagree": 0}, "mean_difference": 0.28, "mean_absolute_difference_as_percent_of_the_mean_size": 2.5, "mean_absolute_difference_in_changes_between_members_as_percent_of_their_mean_size": 7.3}, "r²SCAN-D4 against ωB97M-V": {"on_each_member's_sign": {"agree": 2, "disagree": 0}, "on_each_pair's_order": {"agree": 1, "disagree": 0}, "mean_difference": 0.265, "mean_absolute_difference_as_percent_of_the_mean_size": 2.3, "mean_absolute_difference_in_changes_between_members_as_percent_of_their_mean_size": 15.5}, "B2GP-PLYP-D3(BJ) against ωB97M-V": {"on_each_member's_sign": {"agree": 2, "disagree": 0}, "on_each_pair's_order": {"agree": 1, "disagree": 0}, "mean_difference": 0.0, "mean_absolute_difference_as_percent_of_the_mean_size": 0.0, "mean_absolute_difference_in_changes_between_members_as_percent_of_their_mean_size": 0.0}, "CCSD(T) against ωB97M-V": {"on_each_member's_sign": {"agree": 2, "disagree": 0}, "on_each_pair's_order": {"agree": 1, "disagree": 0}, "mean_difference": 0.01, "mean_absolute_difference_as_percent_of_the_mean_size": 0.3, "mean_absolute_difference_in_changes_between_members_as_percent_of_their_mean_size": 5.5}}}, {"quantity": "the threshold at 0 K of dissociative attachment, with the electron on what remains, in eV", "methods_and_checks": ["A threshold is the least energy that an electron has to bring for the parts at rest, with no barrier or resonance calculated, and a negative one means that the step gives out energy. Single points in PySCF, in a triple-zeta basis with diffuse functions (quadruple zeta for CCSD(T)), on ωB97X-D3(BJ) structures, with a shared spin–orbit shift and, unless the value is vertical, zero-point energy. A member may never have been made. Each ion has the lowest form that any start reached. Other isomers weren't searched for, and may lie lower. Thresholds of attachment aren't checked against measurements."], "members": [{"member": "e⁻ + BH2I → BH2⁻ + I", "note": "The singlet of BH2⁻ lies too close to its triplet to be sure of its spin.", "ωB97M-V": 3.4, "PBE0-D3(BJ)": 3.32, "r²SCAN-D4": 3.15, "B2GP-PLYP-D3(BJ)": 3.48, "CCSD(T)": 3.39}, {"member": "e⁻ + BHI2 → BHI⁻ + I", "ωB97M-V": 2.29, "PBE0-D3(BJ)": 2.55, "r²SCAN-D4": 2.52, "B2GP-PLYP-D3(BJ)": 2.48, "CCSD(T)": 2.24}], "agreement": {"margin": 0.05, "all methods": {"on_each_member's_sign": {"agree": 2, "disagree": 0}, "on_each_pair's_order": {"agree": 1, "disagree": 0}}, "PBE0-D3(BJ) against ωB97M-V": {"on_each_member's_sign": {"agree": 2, "disagree": 0}, "on_each_pair's_order": {"agree": 1, "disagree": 0}, "mean_difference": 0.09, "mean_absolute_difference_as_percent_of_the_mean_size": 6.0, "mean_absolute_difference_in_changes_between_members_as_percent_of_their_mean_size": 30.6}, "r²SCAN-D4 against ωB97M-V": {"on_each_member's_sign": {"agree": 2, "disagree": 0}, "on_each_pair's_order": {"agree": 1, "disagree": 0}, "mean_difference": -0.01, "mean_absolute_difference_as_percent_of_the_mean_size": 8.4, "mean_absolute_difference_in_changes_between_members_as_percent_of_their_mean_size": 43.2}, "B2GP-PLYP-D3(BJ) against ωB97M-V": {"on_each_member's_sign": {"agree": 2, "disagree": 0}, "on_each_pair's_order": {"agree": 1, "disagree": 0}, "mean_difference": 0.135, "mean_absolute_difference_as_percent_of_the_mean_size": 4.7, "mean_absolute_difference_in_changes_between_members_as_percent_of_their_mean_size": 9.9}, "CCSD(T) against ωB97M-V": {"on_each_member's_sign": {"agree": 2, "disagree": 0}, "on_each_pair's_order": {"agree": 1, "disagree": 0}, "mean_difference": -0.03, "mean_absolute_difference_as_percent_of_the_mean_size": 1.1, "mean_absolute_difference_in_changes_between_members_as_percent_of_their_mean_size": 3.6}}}]}